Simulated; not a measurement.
{"formula": "FePt6Ag", "space_group": "P4/mmm", "property": "orbital make-up of the electronic states", "method": {"name": "r²SCAN, with Löwdin's projections of the states", "program": "our DFT code", "known_error": "In our tests on 61 crystals, our DFT code and VASP agreed within 0.05 eV on a centre and 1 point on a share nine times in ten, but another choice of orbitals often changes a share by 10 to 60% of itself, and typically moves a centre by 0.1 eV, or by 0.3 for an early metal's d and 0.7 for a metal's p."}, "notes": ["Our DFT code projects the states on free atoms' orbitals, made orthogonal by Löwdin's method, and our own script averages over energy, so counts and shares are approximate.", "A shell's centre is the mean energy of the middle 80% of its filled states, over all its element's atoms, and its marks are the means around their 10% and 90% points. Its count includes its share of the bonds, so a formally empty shell has one too.", "Energies are from the Fermi level, and states are counted down to −12 eV. A shell may have gaps between its marks, so its centre is a mean and needn't be a level. Weight in a distant band can pull a mark far out, and the centre too.", "Densities of states are of both spins, and are converged to about 5%, except beside narrow peaks and in dips. Those at the Fermi level are averaged over about 0.1 eV, so beside a steep edge they take in its tail.", "The rest of the states lies in shells that aren't named, such as most elements' outer s, or in no orbital, as between the atoms. Most metals' empty p shells aren't projected on, so their neighbours' counts and shares take in part of that weight.", "These states are calculated without spin–orbit coupling, which would split Pt 5d.", "The remaining notes are on the crystal's structure and ground state.", "r²SCAN puts the magnetic metals Cr, Fe and Co too low in energy beside many of their compounds, so one that has been made can seem unstable, most of all where that element is among its competing phases.", "r²SCAN can give a metal moments that are too large, or that the real one lacks, and can choose the wrong order."], "values": {"filled_shells": {"Fe 3d": {"electrons_per_atom": 6.4, "centre_eV": -4.11, "lower_mark_eV": -6.1, "upper_mark_eV": -1.4}, "Pt 5d": {"electrons_per_atom": 9.0, "centre_eV": -3.35, "lower_mark_eV": -6.0, "upper_mark_eV": -1.0}, "Ag 4d": {"electrons_per_atom": 9.8, "centre_eV": -4.48, "lower_mark_eV": -6.2, "upper_mark_eV": -1.9}}, "states_at_the_fermi_level_per_eV_per_atom": 0.79, "mean_states_per_eV_per_atom_in_ranges_from_the_fermi_level": {"−1.5 to 0 eV": 1.12, "−0.3 to 0 eV": 0.79, "0 to 0.3 eV": 0.76, "0 to 1.5 eV": 0.67}, "shares_at_the_fermi_level_percent": {"Pt 5d": 80, "Fe 3d": 6, "Ag 4d": 2, "the rest": 12}, "states_at_the_fermi_level_per_eV_per_atom_of_its_element": {"Fe 3d": 0.37, "Pt 5d": 0.84, "Ag 4d": 0.15}}, "structure": {"cell": {"a": 3.937, "c": 7.815}, "sites": [["Fe", "1a", 0, 0, 0], ["Pt", "1c", 0.5, 0.5, 0], ["Pt", "1d", 0.5, 0.5, 0.5], ["Pt", "4i", 0, 0.5, 0.2393], ["Ag", "1b", 0, 0, 0.5]], "relaxed_in": "r²SCAN", "starting_structure": "a calculated one from the Alexandria database"}, "ground_state": {"method": "r²SCAN", "program": "our DFT code", "energy_above_hull_meV_per_atom": 30, "magnetic_order": "ferromagnetic"}, "notes_on_the_results": {"notes": ["Within 1.5 eV of the Fermi level the density of states, per eV and atom and averaged over about 0.1 eV, is highest (1.99) at −1.40 eV. Within 1.5 eV of the Fermi level it is lowest (0.29) at the upper end of that range."]}, "run_times": {"this_property": ["Our DFT code, r²SCAN single point with density of states (8 atoms, 405 k-points, 2,601-point k-mesh for the density of states, spin-polarised): 34 s on 16 vCPUs (AMD EPYC)."]}}